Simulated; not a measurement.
{"material": "amorphous SiO₂/largely crystalline HfO₂ with an oxide layer of 75% In and 25% Ti", "family": "dipole layers between amorphous silica and largely crystalline hafnia", "design": {"dopant": "In", "codopant": "Ti", "share": 25}, "added_cations_1e14_per_cm2": {"In": 5.44, "Ti": 1.81}, "method": "Learned potentials made this structure. NEP89 quenched the two films, and PET-MAD relaxed them, and then, with every mass set to 25 u, melted the middle of the stack at 5000 K, held it at 3200 K for 4.5 ps, cooled it to 1400 K in 9 ps and then to 100 K, and relaxed it. r²SCAN at 500 eV (PAW, Γ point, dipole correction) then relaxed it for up to 12 steps, towards 0.12 eV/Å. Atoms tagged 0 stayed where the potentials put them, and those tagged 2 moved as one body. The undoped stacks' and crystalline oxides' values were calculated beforehand in the DFT code, with the same PAW files. A threshold shift is the vacuum step of a blank, which is the same stack with a layer of HfO₂, less this stack's.", "check_against_measurements": "This method missed its check: for six elements, differences between mean shifts were 0.32 V off, where 0.25 was allowed and predicting no change gives 0.44. That supports a large change's direction, and not its size. The other quantities are unchecked. No measured shift was compared for In. Measured with Ti alone, in other stacks: about +0.25 V for 1 nm of its oxide (Maeng et al., Applied Physics Letters 96, 082905, 2010).", "limits": "There is no silicon channel, gate metal or fixed charge, and the layer was put at the interface by hand. The potentials have no explicit long-range electrostatics. PET-MAD's energies favour large dipoles more than r²SCAN's do, so it probably exaggerates differences between layers. The slab's free faces can set its gap. The melt's height is fixed by an assumed volume for each oxide, which the added thickness mostly repeats.", "note": "This is one small glass. Its step scatters from glass to glass by 0.6 to 1.2 V, depending on the layer, so only the mean of many is a prediction. A state's shares are as the DFT code divides it among the atoms, and another division would give other shares.", "zero_of_the_shifts": "The blank only adds HfO₂ to HfO₂, which should shift nothing, yet its vacuum step lies 0.26 ± 0.05 V from that of the stack with no layer, for an unknown cause. So the zero of these shifts is unsure by about that much, and those from the blank were mostly more negative than the measured ones. This layer's mean shift is negative from the blank and positive from the stack with no layer, so the calculation doesn't show which way it moves a threshold.", "threshold_shift_of_all_cells_V": {"mean": -0.043, "standard_error": 0.065, "cells": 127, "mean_from_the_stack_with_no_layer": 0.22}, "r2SCAN": {"vacuum_step_hafnia_less_silica_eV": -1.708, "slab_gap_eV": 2.429, "highest_filled_state_shares": {"O": 0.95, "Si": 0.0, "Hf": 0.02, "In": 0.03, "Ti": 0.0}, "lowest_empty_state_shares": {"O": 0.2, "Si": 0.02, "Hf": 0.0, "In": 0.02, "Ti": 0.77}, "threshold_shift_V": -0.188, "largest_force_left_eV_per_angstrom": 0.077, "dopants": {"In": {"effective_coordination_number": 4.65, "oxygen_bond_angstrom": 2.12, "share_of_its_oxygens_on_Si": 0.57, "share_of_its_oxygens_on_Hf": 0.43}, "Ti": {"effective_coordination_number": 4.13, "oxygen_bond_angstrom": 1.847, "share_of_its_oxygens_on_Si": 0.5, "share_of_its_oxygens_on_Hf": 0.38}}, "Si_O_Si_bridges": 41, "oxygens_on_one_Si": 14, "O_O_bonds": 0}, "structure_from_the_learned_potentials": {"cell_angstrom": [10.5, 10.5, 29.0], "elements": "O O O O Si Si O Si Si Si Si O O Si O O O O Si O O O Si O O O Si Si O Si Si Si Si O O O O Si O O O Si O Si O O O O Si O O O O O O Si Si O Si O O O O O Si O O O O Si O O Hf O O O O O O O O O O O O O O Hf O Hf O Hf O O Hf O O O O O Hf Hf O Hf O O O O O Hf O Hf Hf Hf O Hf O Hf O Hf O O O O O O Hf Hf Hf O Hf O O O Hf Hf Hf O O O O Hf Hf O O O In O In In O O In O O O O O Ti Ti In O O In O", "tags": "111001101011111101001001001001000101011101111011100000110100111010100101112111121122211222112212121121212222222112221212121211122212112121121112111111111111111111111", "positions_angstrom": [[1.83, 3.775, 11.218], [2.622, 7.01, 13.229], [0.328, 4.667, 13.118], [1.158, 9.436, 7.383], [10.282, 9.322, 8.19], [9.849, 5.828, 13.608], [2.071, 10.338, 13.48], [3.871, 9.848, 6.698], [1.575, 3.722, 12.839], [7.702, 5.45, 6.649], [4.077, 0.129, 9.602], [4.472, 6.829, 11.171], [1.232, 6.242, 10.874], [7.734, 8.749, 13.161], [1.701, 8.652, 11.466], [9.217, 2.48, 12.537], [6.388, 6.367, 6.45], [10.434, 0.267, 12.036], [8.786, 3.986, 9.042], [4.925, 8.612, 6.528], [10.281, 4.455, 9.511], [4.45, 1.598, 9.019], [5.206, 7.167, 7.211], [9.772, 0.871, 14.599], [5.641, 7.363, 8.776], [8.546, 9.056, 5.61], [1.377, 7.23, 12.127], [4.771, 2.083, 7.506], [7.656, 3.997, 5.915], [1.261, 4.83, 10.084], [1.164, 9.407, 5.772], [3.706, 4.853, 8.106], [9.131, 0.048, 6.012], [4.829, 4.942, 9.292], [3.899, 6.18, 7.17], [8.017, 3.431, 10.342], [9.299, 10.493, 7.642], [8.03, 2.266, 11.456], [5.387, 10.141, 10.395], [4.64, 7.606, 14.843], [9.624, 7.906, 7.729], [9.356, 10.113, 11.033], [2.791, 4.152, 13.812], [10.276, 1.409, 13.187], [8.269, 0.804, 10.727], [0.422, 7.996, 5.363], [2.953, 0.317, 10.821], [6.829, 5.957, 10.775], [5.455, 6.28, 9.981], [3.931, 3.467, 7.274], [6.352, 2.299, 7.374], [4.395, 0.877, 6.463], [0.125, 0.099, 5.306], [2.744, 9.601, 5.513], [6.638, 2.304, 12.292], [2.595, 9.839, 12.081], [9.46, 7.758, 6.093], [8.587, 8.89, 11.794], [7.792, 2.586, 6.72], [8.871, 6.288, 5.873], [8.424, 8.484, 14.58], [6.612, 7.534, 12.865], [5.866, 5.099, 13.18], [8.246, 1.367, 5.73], [6.974, 5.925, 12.391], [8.867, 2.793, 7.931], [1.188, 2.221, 13.323], [2.251, 5.004, 8.804], [7.91, 5.144, 8.255], [3.023, 4.249, 15.469], [3.472, 9.816, 8.285], [10.184, 9.508, 9.784], [7.372, 2.476, 17.905], [3.047, 9.506, 19.948], [1.454, 9.48, 23.691], [3.141, 4.273, 18.158], [0.068, 7.212, 13.067], [2.326, 5.66, 16.045], [6.041, 3.9, 18.503], [6.696, 5.981, 23.694], [3.426, 2.505, 19.994], [7.068, 2.296, 15.856], [1.768, 7.729, 21.874], [9.511, 9.484, 23.642], [9.508, 5.989, 23.649], [4.595, 1.558, 13.863], [0.644, 4.12, 18.0], [5.548, 0.732, 23.263], [4.298, 4.239, 21.681], [8.14, 5.985, 22.172], [5.586, 9.396, 19.867], [4.255, 7.806, 19.477], [4.298, 0.732, 21.676], [7.024, 4.234, 21.878], [7.181, 5.781, 18.273], [7.023, 0.733, 21.878], [3.121, 6.038, 20.006], [4.254, 5.992, 23.639], [8.372, 5.917, 19.986], [0.009, 6.859, 17.81], [5.552, 4.233, 23.266], [4.371, 0.61, 19.611], [7.022, 7.733, 21.881], [4.447, 4.413, 19.597], [1.771, 0.732, 21.874], [9.55, 0.733, 21.688], [9.51, 2.483, 23.643], [6.697, 9.483, 23.694], [1.769, 4.236, 21.869], [2.886, 9.481, 22.158], [4.255, 9.484, 23.631], [9.844, 0.698, 19.452], [1.836, 9.686, 17.769], [0.306, 0.731, 23.269], [9.55, 4.236, 21.689], [5.548, 7.732, 23.267], [0.788, 8.752, 16.179], [0.306, 4.232, 23.27], [8.409, 9.561, 20.039], [0.304, 7.73, 23.272], [0.342, 9.316, 19.263], [1.452, 5.978, 23.692], [5.375, 8.145, 17.734], [1.453, 2.485, 23.685], [6.89, 6.401, 16.347], [0.536, 2.406, 19.84], [9.831, 4.153, 19.56], [2.889, 5.983, 22.161], [8.138, 9.483, 22.17], [4.256, 2.484, 23.63], [1.921, 2.517, 18.256], [6.697, 2.483, 23.69], [2.729, 7.712, 18.011], [5.592, 6.178, 19.485], [8.14, 2.483, 22.169], [9.73, 7.609, 19.538], [2.887, 2.484, 22.156], [6.026, 1.066, 18.585], [8.433, 2.437, 19.882], [9.551, 7.73, 21.688], [0.467, 5.898, 19.957], [1.727, 5.858, 18.279], [7.046, 9.621, 18.477], [4.298, 7.732, 21.678], [3.156, 0.82, 18.059], [6.937, 10.143, 13.446], [5.791, 3.272, 14.27], [8.471, 0.649, 17.888], [7.916, 0.463, 15.256], [9.539, 7.61, 16.139], [3.096, 9.757, 16.073], [4.106, 9.181, 12.547], [5.476, 0.54, 12.243], [8.16, 7.809, 18.131], [4.608, 4.186, 15.671], [8.489, 5.627, 12.753], [0.665, 0.899, 17.812], [2.359, 2.792, 16.054], [4.45, 7.433, 12.896], [6.003, 7.921, 16.072], [2.53, 7.772, 15.445], [6.857, 9.597, 16.374], [8.484, 4.239, 17.954], [2.907, 1.01, 14.95], [9.648, 5.843, 15.166]]}, "structure_after_r2SCAN": {"cell_angstrom": [10.5, 10.5, 29.0], "elements": "O O O O Si Si O Si Si Si Si O O Si O O O O Si O O O Si O O O Si Si O Si Si Si Si O O O O Si O O O Si O Si O O O O Si O O O O O O Si Si O Si O O O O O Si O O O O Si O O Hf O O O O O O O O O O O O O O Hf O Hf O Hf O O Hf O O O O O Hf Hf O Hf O O O O O Hf O Hf Hf Hf O Hf O Hf O Hf O O O O O O Hf Hf Hf O Hf O O O Hf Hf Hf O O O O Hf Hf O O O In O In In O O In O O O O O Ti Ti In O O In O", "tags": "111001101011111101001001001001000101011101111011100000110100111010100101112111121122211222112212121121212222222112221212121211122212112121121112111111111111111111111", "positions_angstrom": [[1.837, 3.694, 11.118], [2.614, 6.942, 13.154], [0.347, 4.586, 13.023], [1.158, 9.436, 7.383], [10.282, 9.322, 8.19], [9.858, 5.734, 13.513], [2.056, 10.255, 13.424], [3.871, 9.848, 6.698], [1.588, 3.635, 12.733], [7.702, 5.45, 6.649], [4.084, 0.122, 9.581], [4.458, 6.75, 11.102], [1.206, 6.188, 10.847], [7.725, 8.69, 13.038], [1.706, 8.599, 11.403], [9.201, 2.414, 12.511], [6.388, 6.367, 6.45], [10.381, 0.173, 12.047], [8.786, 3.986, 9.042], [4.925, 8.612, 6.528], [10.28, 4.439, 9.478], [4.45, 1.598, 9.019], [5.206, 7.167, 7.211], [9.815, 0.85, 14.588], [5.641, 7.363, 8.776], [8.546, 9.056, 5.61], [1.364, 7.189, 12.076], [4.771, 2.083, 7.506], [7.656, 3.997, 5.915], [1.253, 4.791, 10.05], [1.164, 9.407, 5.772], [3.706, 4.853, 8.106], [9.131, 0.048, 6.012], [4.862, 4.903, 9.253], [3.899, 6.18, 7.17], [8.029, 3.421, 10.34], [9.299, 10.493, 7.642], [8.029, 2.223, 11.415], [5.402, 10.098, 10.331], [4.63, 7.43, 14.726], [9.624, 7.906, 7.729], [9.337, 10.071, 10.989], [2.833, 4.065, 13.662], [10.276, 1.355, 13.152], [8.273, 0.773, 10.671], [0.422, 7.996, 5.363], [2.965, 0.289, 10.805], [6.856, 5.944, 10.7], [5.473, 6.242, 9.933], [3.931, 3.467, 7.274], [6.352, 2.299, 7.374], [4.395, 0.877, 6.463], [0.125, 0.099, 5.306], [2.744, 9.601, 5.513], [6.622, 2.261, 12.216], [2.608, 9.773, 12.033], [9.46, 7.758, 6.093], [8.563, 8.805, 11.665], [7.792, 2.586, 6.72], [8.871, 6.288, 5.873], [8.43, 8.426, 14.448], [6.604, 7.473, 12.794], [5.884, 5.033, 13.071], [8.246, 1.367, 5.73], [6.992, 5.872, 12.309], [8.867, 2.793, 7.931], [1.198, 2.142, 13.21], [2.251, 5.004, 8.804], [7.91, 5.144, 8.255], [3.03, 4.138, 15.319], [3.472, 9.816, 8.285], [10.223, 9.504, 9.774], [7.338, 2.377, 17.689], [3.013, 9.388, 19.666], [1.413, 9.355, 23.438], [3.12, 4.153, 17.929], [0.066, 7.149, 13.028], [2.292, 5.531, 15.872], [6.011, 3.791, 18.272], [6.655, 5.857, 23.44], [3.381, 2.382, 19.755], [7.067, 2.216, 15.664], [1.727, 7.605, 21.621], [9.47, 9.36, 23.388], [9.467, 5.864, 23.395], [4.601, 1.473, 13.78], [0.615, 4.008, 17.78], [5.508, 0.608, 23.009], [4.258, 4.115, 21.428], [8.1, 5.861, 21.918], [5.539, 9.278, 19.618], [4.248, 7.668, 19.23], [4.257, 0.608, 21.423], [6.983, 4.11, 21.625], [7.14, 5.666, 18.034], [6.982, 0.609, 21.624], [3.09, 5.914, 19.769], [4.213, 5.867, 23.386], [8.332, 5.815, 19.735], [0.013, 6.752, 17.609], [5.511, 4.109, 23.012], [4.341, 0.5, 19.36], [6.981, 7.609, 21.627], [4.418, 4.291, 19.36], [1.73, 0.608, 21.621], [9.51, 0.609, 21.434], [9.469, 2.359, 23.389], [6.656, 9.359, 23.44], [1.728, 4.111, 21.615], [2.845, 9.357, 21.904], [4.214, 9.36, 23.378], [9.809, 0.58, 19.208], [1.831, 9.577, 17.589], [0.265, 0.607, 23.016], [9.509, 4.111, 21.436], [5.507, 7.608, 23.013], [0.794, 8.664, 16.006], [0.266, 4.108, 23.016], [8.366, 9.451, 19.791], [0.263, 7.606, 23.019], [0.31, 9.203, 19.06], [1.412, 5.854, 23.439], [5.429, 7.945, 17.534], [1.412, 2.361, 23.432], [6.92, 6.255, 16.097], [0.484, 2.296, 19.611], [9.794, 4.048, 19.318], [2.848, 5.859, 21.907], [8.098, 9.359, 21.917], [4.215, 2.36, 23.377], [1.886, 2.408, 18.039], [6.656, 2.359, 23.436], [2.742, 7.565, 17.766], [5.561, 6.04, 19.276], [8.1, 2.359, 21.915], [9.707, 7.495, 19.307], [2.847, 2.36, 21.902], [6.01, 0.953, 18.373], [8.391, 2.312, 19.637], [9.51, 7.606, 21.434], [0.435, 5.777, 19.75], [1.707, 5.731, 18.068], [7.002, 9.505, 18.243], [4.257, 7.607, 21.425], [3.151, 0.737, 17.798], [6.968, 10.098, 13.321], [5.795, 3.2, 14.132], [8.446, 0.528, 17.62], [7.954, 0.366, 15.152], [9.548, 7.531, 15.96], [3.149, 9.596, 15.939], [4.114, 9.109, 12.484], [5.469, 0.485, 12.171], [8.163, 7.713, 17.872], [4.61, 4.099, 15.541], [8.512, 5.576, 12.634], [0.652, 0.773, 17.609], [2.348, 2.69, 15.881], [4.436, 7.347, 12.806], [6.04, 7.781, 15.856], [2.53, 7.639, 15.329], [6.771, 9.517, 16.165], [8.451, 4.136, 17.722], [2.955, 0.882, 14.88], [9.617, 5.723, 15.063]]}, "run_times": ["melt and quench of 2 cells with the learned potential PET-MAD, 64 runs (165 atoms): 2,012 to 5,506 s each on 4 vCPUs (AMD EPYC, Intel Xeon).", "r²SCAN relaxation, 127 runs (165 atoms): 102 to 1,129 s each on 16 vCPUs (AMD EPYC, Intel Xeon).", "HSE06 single point, 4 runs (165 atoms): 474 to 1,427 s each on 16 vCPUs (AMD EPYC, Intel Xeon)."]}